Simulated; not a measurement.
{"formula": "Zr3SnO8", "space_group": "P-43m", "property": "elastic stiffness", "method": {"name": "r²SCAN, from the stresses under strains of about 1% with the atoms relaxed, at 0 K", "program": "dft", "known_error": "In our tests of r²SCAN on semiconductors and insulators without moments, the bulk modulus was typically 6% from the measured one (167 crystals), and the shear modulus 4%, mostly too high (57)."}, "notes": ["The constants are the independent ones, in Voigt's notation.", "The first three moduli are a polycrystal's, as Hill's means of Reuss's and Voigt's bounds, and they give the sound speeds and the Debye temperature. The hydrostatic bulk modulus is a single crystal's, in the limit of zero pressure. The minimum conductivity is Cahill's estimate of what vibrations alone would carry in the same solid fully disordered, at high temperature, and isn't the crystal's.", "An elastically stable crystal can still have unstable vibrations.", "The values leave out spin–orbit coupling.", "The remaining notes are on the crystal's structure and ground state.", "The gap in r²SCAN is typically 20 to 30% too narrow, by our tests."], "caution": "Some of these results are doubtful; see the notes after them.", "values": {"bulk_modulus_GPa": 224, "shear_modulus_GPa": 44.9, "young_modulus_GPa": 126, "poisson_ratio": 0.41, "elastically_stable": true, "elastic_constants_GPa": {"C11": 349, "C12": 162, "C44": 26.2}, "density_g_per_cm3": 6.41, "hydrostatic_bulk_modulus_GPa": 224, "bulk_modulus_bounds_GPa": [224, 224], "shear_modulus_bounds_GPa": [36.7, 53.1], "universal_anisotropy_index": 2.2, "bulk_over_shear_modulus": 4.98, "young_moduli_along_x_y_z_GPa": [246, 246, 246], "linear_compressibilities_along_x_y_z_per_TPa": [1.49, 1.49, 1.49], "longitudinal_sound_speed_km_per_s": 6.66, "transverse_sound_speed_km_per_s": 2.65, "mean_sound_speed_km_per_s": 3.0, "debye_temperature_K": 399, "minimum_lattice_thermal_conductivity_W_per_m_K": 1.3}, "structure": {"cell": {"a": 5.128}, "sites": [["Zr", "3c", 0, 0.5, 0.5], ["Sn", "1a", 0, 0, 0], ["O", "4e", 0.2219, 0.2219, 0.2219], ["O", "4e", 0.711, 0.711, 0.711]], "relaxed_in": "r²SCAN", "starting_structure": "a calculated one from the Alexandria database"}, "ground_state": {"method": "r²SCAN", "program": "dft", "energy_above_hull_meV_per_atom": 48, "magnetic_order": "none"}, "notes_on_the_results": {"notes": ["The crystal is so anisotropic that its polycrystal's shear modulus, and what follows from that, is only a rough guide."]}, "run_times": {"this_property": ["r²SCAN relaxation in a fixed cell for the elastic constants, 3 runs (12 atoms, 128 k-points): from 8 s (1 step) to 37 s (6 steps) on 4 vCPUs, summing to 62 s."]}}